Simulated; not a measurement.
{"subject": "Segregation of P in place of Mo to the (112)[1-10] symmetric tilt boundary of MoSi2 (C11b)", "series": ["Guests in place of Mo at the (112)[1-10] symmetric tilt boundary of MoSi2 (C11b), in which the guest changes", "P in place of Mo at the grain boundaries of MoSi2 (C11b), in which the boundary changes"], "method": "Plane-wave PAW r²SCAN, at a cutoff of 450 eV, with no spin–orbit coupling, zero-point energy or entropy. The periodic cell has 168 sites and one guest for every 0.82 nm² of the boundary, 9.1 Å from its images. Its size is fixed, and its second boundary, whose atoms are held, is 14.1 Å away. The learned potential PET-MAD proposed forms at the boundary from 24 starts. r²SCAN relaxed 2 of those forms, mostly the likeliest to be lowest. The perfect crystal, in a cell of 81 sites, was searched likewise. Throughout, the perfect crystal included, the guest replaces one Mo atom. It may prefer another sort of site, which isn't compared here. A guest beside a vacancy wasn't tried, and a large one may lie lower there. Relaxations ran to 0.015 eV/Å, looser than the program's default, on 5 k-points with a Gaussian smearing of 0.25 eV. Each energy is a single point on 24 k-points, at a smearing of 0.15 eV, with a search for lower electronic states, extrapolated to no smearing. In those the program solves a few k-points and interpolates to the rest, which isn't its default, and the search's trials take a coarser mesh. The other cells' meshes are about as dense. The other methods are such single points on r²SCAN's lowest structures, scaled to their own volume of MoSi2: PBEsol (300 eV, lengths × 0.9978) and RPBE (300 eV, lengths × 1.0101). Neighbours are an element's atoms up to 1.25 times as far as its nearest. A segregation energy is a form's energy less that of the guest's lowest form in the perfect crystal, so a negative one means that the boundary binds it. The perfect crystal's lowest form was also relaxed in r²SCAN in a cell of 432 sites. That changes its lowest energy by -0.09 eV in r²SCAN, -0.07 eV in PBEsol and -0.07 eV in RPBE, and the segregation energies count from there. Whether the guest would dissolve or precipitate isn't tested.", "known_errors": "In our tests on 6 cases in conducting compounds, twice the area moved the lowest segregation energy by 0.03 eV on average (3% of the mean size, and at most 0.05 eV), and the change in the work of separation by 0.02 eV on average (2% of the mean size, and at most 0.03 eV). Harder searches on other potentials found a form over 0.05 eV lower, in the bulk or at the boundary, in 1 of 20 random cases, and on the faces in 1 of 20. The wider cells were of NiAl, RuAl and TiN, the searches were in those, ZrN and TaN, and neither had a silicide or an antisite. In MoSi2 and WSi2 a defect's energy can converge slowly with the cell's size. So a weak binding's sign may differ at a lower coverage. ", "lab_check": "Too few measurements could be compared to pass or fail our segregation energies in conducting compounds. Against the only one, a loosely measured free energy in NiAl, r²SCAN bound the guest too strongly, by 438% of the measured size.", "clean_boundary": {"method": "r²SCAN", "crystal": "C11b", "disorientation_deg": 60.05, "energy_J_m2": 1.623, "excess_volume_A": 0.39, "work_of_separation_J_m2": 3.45, "roomiest_hole_radius_A": 2.3, "roomiest_hole_radius_in_the_bulk_A": 1.73, "repeat_in_coincidence_cells": 1, "found_by": "A search of 1,605 trials on interatomic potentials, ranked by the learned PET-MAD, varied the grains' slide, the boundary's number of atoms and its repeat, at the crystal's composition. r²SCAN relaxed the lowest candidates, and this is the lowest of those that ended soundly, or the simplest that ties with it."}, "in_the_perfect_crystal": [{"form": "in place of Mo", "r²SCAN": {"site_without_the_guest": {"neighbours": "10 Si at a mean 2.60 Å and 4 Mo at a mean 3.20 Å", "Voronoi_volume_A3": 13.3}, "guest_off_that_site_A": 0.73, "guest_to_neighbours_A": {"Si": [2.26, 2.26, 2.3, 2.69, 2.69], "Mo": [2.69, 3.33, 3.33]}, "guest_Voronoi_volume_A3": 13.8, "largest_move_of_the_host_A": 0.18, "guest_Bader_charge_e": -1.48}}], "at_the_boundary": [{"form": "in place of Mo, on the plane (the roomiest site)", "such_places_per_nm2": 4.89, "r²SCAN": {"site_without_the_guest": {"neighbours": "10 Si at a mean 2.69 Å and 4 Mo at a mean 3.37 Å", "Voronoi_volume_A3": 15.6}, "guest_off_that_site_A": 1.45, "guest_to_neighbours_A": {"Si": [2.41, 2.41, 2.44, 2.44], "Mo": [2.47, 2.47]}, "guest_Voronoi_volume_A3": 15.8, "largest_move_of_the_host_A": 0.16, "guest_Bader_charge_e": -0.92, "segregation_energy_eV": -2.54}}, {"form": "off its site, 0.3 Å from the plane, with one Mo site (the tightest) left empty 1.9 Å away", "such_places_per_nm2": 9.78, "r²SCAN": {"site_without_the_guest": {"neighbours": "9 Si at a mean 2.59 Å and 4 Mo at a mean 3.27 Å", "Voronoi_volume_A3": 14.5}, "guest_off_that_site_A": 1.91, "guest_to_neighbours_A": {"Si": [2.36, 2.4, 2.67, 2.75, 2.8, 2.8], "Mo": [2.4, 2.48, 2.48]}, "guest_Voronoi_volume_A3": 14.1, "largest_move_of_the_host_A": 0.13, "guest_Bader_charge_e": -0.86, "segregation_energy_eV": -1.98}}], "lowest_form": {"segregation_energy_eV": {"r²SCAN": -2.54, "PBEsol": -2.35, "RPBE": -2.21}, "agreement": "The methods agree on the sign. In r²SCAN, PBEsol and RPBE the boundary binds the guest. They span 0.33 eV, or 13% of the largest."}, "cohesion": {"method": "The cell is parted at the weakest cut that was found for the clean boundary (others may be as weak) by 13 Å of vacuum, with a dipole correction, and relaxed. The change in the work of separation is the guest's energy on the faces less that in its lowest form at the boundary (Rice and Wang's measure), so a positive one strengthens it and a negative one embrittles it. This is ideal brittle parting, with no plasticity, and it matters only as far as the guest gathers there. r²SCAN relaxed 3 of the potential's forms on the faces.", "lab_check": "Too few measurements could be compared to pass or fail our changes to cohesion in conducting compounds. r²SCAN had the right sign for 0 of 2 guests that mechanical tests find to strengthen NiAl's boundaries, or for 2 of 2 with the guest left where the cut finds it. No other compound was checked.", "with_the_guest_in_its_lowest_form_on_or_just_under_either_face": {"form": "0.2 Å beneath the outermost plane of a face that ends in Si, with one Mo site left empty 2.6 Å away", "r²SCAN": {"site_without_the_guest": {"neighbours": "7 Si at a mean 2.55 Å and 2 Mo at a mean 3.15 Å"}, "guest_off_that_site_A": 2.65, "guest_to_neighbours_A": {"Si": [2.23, 2.25, 2.28], "Mo": [2.59, 2.79]}, "largest_move_of_the_host_A": 3.35, "guest_Bader_charge_e": -1.45, "change_in_work_function_eV": -0.19, "segregation_energy_eV": -5.02}, "change_in_work_of_separation_eV_per_guest": {"r²SCAN": -2.48, "PBEsol": -2.29, "RPBE": -2.24}, "at_this_coverage": {"r²SCAN": {"J_m2": -0.49, "percent_of_the_clean_work": -14.1}}, "agreement": "The methods agree on the sign. In r²SCAN, PBEsol and RPBE it lowers the work of separation of the boundary. They span 0.24 eV, or 10% of the largest."}, "with_the_guest_left_where_that_cut_finds_it": {"form": "0.7 Å beyond the outermost plane of a face that ends in Si, with one Mo site left empty on the other face", "r²SCAN": {"site_without_the_guest": {"neighbours": "7 Si at a mean 2.55 Å and 2 Mo at a mean 3.15 Å"}, "guest_to_neighbours_A": {"Si": [2.24, 2.4, 2.55], "Mo": [2.83, 2.84]}, "largest_move_of_the_host_A": 0.51, "guest_Bader_charge_e": -1.05, "change_in_work_function_eV": 0.12, "segregation_energy_eV": -4.58}, "change_in_work_of_separation_eV_per_guest": {"r²SCAN": -2.04, "PBEsol": -2.03, "RPBE": -1.94}, "at_this_coverage": {"r²SCAN": {"J_m2": -0.4, "percent_of_the_clean_work": -11.6}}, "agreement": "The methods agree on the sign. In r²SCAN, PBEsol and RPBE it lowers the work of this parting, which isn't the easiest. They span 0.10 eV, or 5% of the largest."}}, "structure": {"about": "The lowest form at the boundary, relaxed in r²SCAN, in Å, from the guest outwards. The boundary is normal to z.", "cell": [[9.056, 0.0, 0.0], [4.528, 9.035, 0.0], [0.0, 0.0, 28.2]], "atoms": "P 0.00 0.00 0.00; Si -1.16 1.78 -1.14; Si -1.16 1.78 1.14; Si 1.35 -1.47 -1.41; Si 1.35 -1.47 1.41; Mo -1.05 -0.47 -2.18; Mo -1.05 -0.47 2.18; Si 1.29 0.73 -2.76; Si 1.29 0.73 2.76; Si -1.05 -2.81 -1.14; Si -1.05 -2.81 1.14; Mo -3.30 0.69 0.00; Si 1.26 2.99 1.42; Si 1.26 2.99 -1.42; Si -3.31 -1.52 1.36; Si -3.31 -1.52 -1.36; Mo 1.22 -3.76 0.00; Si 3.41 1.69 1.11; Si 3.41 1.69 -1.11; Si -1.00 1.79 -3.58; Si -1.00 1.79 3.58; Mo 3.55 -0.48 2.29; Mo 3.55 -0.48 -2.29; Si -3.30 0.69 -2.77; Si -3.30 0.69 2.77; Mo 1.24 -1.58 4.12; Mo 1.24 -1.58 -4.12; Si -1.01 -2.72 -3.57; Si -1.01 -2.72 3.57; Mo -1.02 4.05 -2.21; Mo -1.02 4.05 2.21; Si 1.24 -3.84 -2.76; Si 1.24 -3.84 2.76; Si -1.00 -0.47 -4.79; Si -1.00 -0.47 4.79; Mo -3.29 -3.82 0.00; Mo 1.25 2.94 -4.15; Mo 1.25 2.94 4.15; Si 3.53 1.80 -3.58; Si 3.53 1.80 3.58; Mo -3.26 -1.58 -4.11; Mo -3.26 -1.58 4.11; Si 1.26 0.69 -5.42; Si 1.26 0.69 5.42; Si -3.29 -3.86 -2.75; Si -3.29 -3.86 2.75; Mo 3.51 4.05 2.23; Mo 3.51 4.05 -2.23; Si 3.52 -0.46 -4.78; Si 3.52 -0.46 4.78; Si -5.53 -2.77 -1.14; Si -5.53 -2.77 1.14; Si -1.01 4.06 -4.76; Si -1.01 4.06 4.76; Si -3.27 0.69 -5.43; Si -3.27 0.69 5.43; Mo -1.01 1.80 -6.11; Mo -1.01 1.80 6.11; Si 5.69 3.01 1.35; Si 5.69 3.01 -1.35; Si 1.26 -3.82 -5.43; Si 1.26 -3.82 5.43; Mo -1.01 -2.71 -6.11; Mo -1.01 -2.71 6.11; Si 1.26 -1.59 -6.72; Si 1.26 -1.59 6.72; Si -5.55 -2.72 -3.57; Si -5.55 -2.72 3.57; Si 3.52 4.06 -4.77; Si 3.52 4.06 4.77; Mo 3.52 1.80 -6.11; Mo 3.52 1.80 6.12; Si -3.27 -3.83 -5.43; Si -3.27 -3.83 5.43; Si 1.26 2.93 -6.73; Si 1.26 2.93 6.73; Si -1.01 -0.44 -7.42; Si -1.01 -0.44 7.42; Si -3.27 -1.59 -6.72; Si -3.27 -1.59 6.72; Mo 5.79 2.94 4.11; Mo 5.79 2.94 -4.11; Mo 1.26 0.68 8.03; Mo 1.26 0.68 -8.03; Si 3.52 -0.44 -7.42; Si 3.52 -0.44 7.42; Si -1.01 4.07 -7.41; Si -1.01 4.07 7.41; Mo -5.54 -2.71 -6.10; Mo -5.54 -2.71 6.10; Mo -3.27 0.68 -8.03; Mo -3.27 0.68 8.03; Si -1.01 1.79 -8.70; Si -1.01 1.79 8.70; Mo 1.26 -3.84 8.03; Mo 1.26 -3.84 -8.03; Si 3.52 4.07 -7.42; Si 3.52 4.07 7.42; Si -1.01 -2.72 8.70; Si -1.01 -2.72 -8.70; Si 5.78 2.93 6.72; Si 5.79 2.93 -6.72; Mo -3.27 -3.84 8.03; Mo -3.27 -3.84 -8.03; Si 3.52 1.79 -8.70; Si 3.52 1.79 8.70; Si 1.26 -1.57 9.37; Si 1.26 -1.57 -9.37; Si 1.26 2.94 -9.37; Si 1.26 2.94 9.37; Si -3.27 -1.57 9.37; Si -3.27 -1.57 -9.37; Mo -1.01 -0.45 -10.02; Mo -1.01 -0.45 10.02; Mo 3.52 -0.45 -10.02; Mo 3.52 -0.45 10.02; Si 1.26 0.68 -10.55; Si 1.26 0.68 10.55; Si -5.53 -2.72 -8.70; Si -5.54 -2.72 8.70; Mo -1.01 4.06 -10.02; Mo -1.01 4.06 10.02; Si -3.27 0.68 -10.55; Si -3.27 0.68 10.55; Si 1.26 -3.84 10.55; Si 1.26 -3.84 -10.55; Mo 3.52 4.06 -10.02; Mo 3.52 4.06 10.02; Si 5.79 2.94 9.37; Si 5.79 2.94 -9.37; Si -1.01 1.80 11.36; Si -1.01 1.80 -11.36; Si -3.27 -3.84 -10.55; Si -3.27 -3.84 10.55; Si -1.01 -2.72 11.36; Si -1.01 -2.72 -11.36; Si 3.52 1.80 11.36; Si 3.52 1.80 -11.36; Mo 1.26 -1.58 -11.91; Mo 1.26 -1.58 11.91; Mo 1.26 2.94 11.91; Mo 1.26 2.94 -11.91; Mo -3.27 -1.58 -11.91; Mo -3.27 -1.58 11.91; Si -1.01 -0.54 -12.76; Si -1.01 -0.54 12.76; Si -5.54 -2.72 11.36; Si -5.54 -2.72 -11.36; Si 1.26 0.74 -12.97; Si 1.26 0.74 12.97; Si 3.52 -0.54 -12.76; Si 3.52 -0.54 12.76; Si -3.27 0.74 -12.97; Si -3.27 0.74 12.97; Si -1.01 3.98 -12.76; Si -1.01 3.98 12.76; Mo 5.78 2.94 11.91; Mo 5.78 2.94 -11.91; Si 1.26 -3.78 -12.97; Si 1.26 -3.78 12.97; Si 3.52 3.98 -12.76; Si 3.52 3.98 12.76; Si -3.27 -3.78 -12.97; Si -3.27 -3.78 12.97; Mo -1.01 1.76 -14.10; Mo -1.01 -2.76 -14.10; Mo 3.52 1.76 -14.10; Mo -5.54 -2.76 -14.10"}, "run_times": ["relaxations with the learned potential PET-MAD, which propose the guest's sites, 3 runs (81 to 168 atoms): 71 to 281 s each on 16 vCPUs (AMD EPYC, Intel Xeon).", "r²SCAN relaxation, 13 runs (81 to 168 atoms): 45 to 1,172 s each on 8 vCPUs (AMD EPYC, Intel Xeon).", "r²SCAN single point, with a search for lower electronic states, in the DFT code, 4 runs (81 atoms): 231 to 673 s each on 8 vCPUs (AMD EPYC, Intel Xeon).", "PBEsol stresses of the perfect crystal, for its lattice, in the DFT code (3 atoms): 20 s on 16 vCPUs (AMD EPYC).", "PBEsol single point, with a search for lower electronic states, in the DFT code, 4 runs (81 atoms): 78 to 506 s each on 8 vCPUs (AMD EPYC, Intel Xeon).", "RPBE stresses of the perfect crystal, for its lattice, in the DFT code (3 atoms): 19 s on 16 vCPUs (AMD EPYC).", "RPBE single point, with a search for lower electronic states, in the DFT code, 4 runs (81 atoms): 99 to 111 s each on 8 vCPUs (AMD EPYC).", "r²SCAN single point, with a search for lower electronic states, in the DFT code, 4 runs (168 atoms): 36 to 59 s each on one H200.", "PBEsol single point, with a search for lower electronic states, in the DFT code, 4 runs (168 atoms): 17 to 33 s each on one H200.", "RPBE single point, with a search for lower electronic states, in the DFT code, 3 runs (168 atoms): 21 to 32 s each on one H200.", "RPBE single point, with a search for lower electronic states, in the DFT code, 4 runs (168 to 432 atoms): 19 to 32 s each on one H100.", "r²SCAN single point, with a search for lower electronic states, in the DFT code, 4 runs (168 to 432 atoms): 58 to 71 s each on one H100.", "r²SCAN relaxation, 4 runs (168 to 432 atoms): 14 to 42 s each on one H100.", "PBEsol single point, with a search for lower electronic states, in the DFT code, 3 runs (168 to 432 atoms): 20 to 36 s each on one H100.", "rev-vdW-DF2 stresses of the perfect crystal, for its lattice, in the DFT code (3 atoms): 36 s on 16 vCPUs (Intel Xeon).", "rev-vdW-DF2 single point, with a search for lower electronic states, in the DFT code, 2 runs (81 atoms): 89 to 112 s each on 8 vCPUs (AMD EPYC).", "rev-vdW-DF2 single point, with a search for lower electronic states, in the DFT code, 2 runs (432 atoms): 25 to 34 s each on one H100."]}